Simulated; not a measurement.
{"material": "amorphous Sr₀.₉Ga₀.₁O₁.₀₅ on GaN", "family": "amorphous insulators on GaN and silicon carbide", "design": {"channel": "GaN", "host": "Sr", "guest": "Ga", "share": 0.1, "nitrogen": 0}, "what": "one periodic stack of amorphous Sr₀.₉Ga₀.₁O₁.₀₅ and GaN(0001), with two interfaces", "formula": "Ga126Sr49H18N120O67", "method": "Quenched from the melt with the learned potential PET-MAD, and partly relaxed in r²SCAN with the channel's inner planes held. The barriers use this stack's line-up, HSE06 edges for the channel, and dielectric-dependent PBE0 edges for the vibrating glass. The channel is two mirrored halves, whose backs are capped with hydrogen and face each other across a gap.", "check_against_measurements": {"summary": "Barriers for holes were compared with 18 photoemission values from three groups, mostly of simple oxides on GaN. A change of insulator within one group's values was 0.63 eV off, against 1.03 eV for predicting no change, but among the metal oxides alone it was hardly better than predicting no change. Barriers for electrons failed the same check (1.6 eV off, no better than no change), and oxynitrides, the interface's own dipole and the other properties are unchecked.", "properties": {"barrier for holes": {"bar": "missed, with an error in a change of 0.63 eV, where 0.5 was allowed and predicting no change gives 1.03", "least_change_taken_as_resolved": "0.65 eV"}}, "failed": {"barrier for electrons": "an error in a change of 1.63 eV, against a bar of 0.50 and 1.60 for predicting no change"}}, "known_limit": "Against 12 measured cases on GaN and SiC, ten of this method's conduction edges were within about 0.8 eV, as often high as low. MgO's was about 3 eV too low, and that of an oxide of Al and Ti 1.5 eV too high. So a change in the barrier for electrons between insulators was no better than predicting none.", "caveats": ["By our own rule, a cell is partly crystallised if its cations' strongest Bragg peak is over half a perfect crystal's. Glassy ones have 0.15 to 0.4 of it, and some lie between.", "The hybrid's gaps of these glasses can miss those of real films by about 2 eV either way. Silica's is 9.9 eV against a measured 8.9 (Afanas'ev and Stesmans, 2000), and MgO's barriers on GaN are 2.3 eV for holes and 0.1 for electrons, against a measured 1.2 and 2.8 (Supardan and colleagues, 2019)."], "quench_ps": 13.8, "partly_crystallised": false, "strongest_bragg_peak_of_the_cations": 0.386, "barriers_ev": {"electrons": 1.348, "holes": 0.027}, "r2scan_gap_at_one_k_point_ev": 1.421, "largest_force_left_ev_angstrom": 0.235, "structure_from_learned_potential": {"lattice_angstrom": [[9.567, 5.524, 0.0], [-9.567, 5.524, 0.0], [0.0, 0.0, 52.801]], "sites_fractional": [["Ga", 0.001, 0.5015, 0.523], ["Ga", 0.1721, 0.8527, 0.5335], ["Ga", 0.9871, 0.9962, 0.5342], ["Ga", 0.1764, 0.3311, 0.5329], ["Ga", 0.3185, 0.6628, 0.5327], ["Ga", 0.3338, 0.1689, 0.5238], ["Ga", 0.5071, 0.5197, 0.5329], ["Ga", 0.6661, 0.8343, 0.5253], ["Ga", 0.5124, 0.9999, 0.5342], ["Ga", 0.6534, 0.328, 0.534], ["Ga", 0.8438, 0.667, 0.5336], ["Ga", 0.8383, 0.1865, 0.534], ["N", 0.1625, 0.6789, 0.5185], ["N", 0.3466, 0.0057, 0.5191], ["N", 0.159, 0.1577, 0.5189], ["N", 0.3339, 0.5042, 0.5199], ["N", 0.4926, 0.8258, 0.5194], ["N", 0.4975, 0.3448, 0.5192], ["N", 0.6804, 0.6732, 0.5186], ["N", 0.8294, 0.0111, 0.5198], ["N", 0.6675, 0.1711, 0.5201], ["N", 0.8262, 0.4927, 0.5196], ["N", 0.0005, 0.8384, 0.5202], ["N", 0.0117, 0.3375, 0.5187], ["Ga", 0.1687, 0.6706, 0.4815], ["Ga", 0.3351, 0.9983, 0.4819], ["Ga", 0.1634, 0.1652, 0.4817], ["Ga", 0.3334, 0.5005, 0.4829], ["Ga", 0.4975, 0.8325, 0.482], ["Ga", 0.5021, 0.337, 0.4818], ["Ga", 0.6685, 0.666, 0.4817], ["Ga", 0.8348, 0.0032, 0.4823], ["Ga", 0.6667, 0.1671, 0.4832], ["Ga", 0.8296, 0.4991, 0.4819], ["Ga", 0.0001, 0.834, 0.4832], ["Ga", 0.0012, 0.331, 0.4816], ["N", 0.0, 0.5, 0.4701], ["N", 0.1667, 0.8333, 0.4701], ["N", 0.0, 0.0, 0.4701], ["N", 0.1667, 0.3333, 0.4701], ["N", 0.3333, 0.6667, 0.4701], ["N", 0.3333, 0.1667, 0.4701], ["N", 0.5, 0.5, 0.4701], ["N", 0.6667, 0.8333, 0.4701], ["N", 0.5, 0.0, 0.4701], ["N", 0.6667, 0.3333, 0.4701], ["N", 0.8333, 0.6667, 0.4701], ["N", 0.8333, 0.1667, 0.4701], ["Ga", 0.0, 0.5, 0.433], ["Ga", 0.1667, 0.8333, 0.433], ["Ga", 0.0, 0.0, 0.433], ["Ga", 0.1667, 0.3333, 0.433], ["Ga", 0.3333, 0.6667, 0.433], ["Ga", 0.3333, 0.1667, 0.433], ["Ga", 0.5, 0.5, 0.433], ["Ga", 0.6667, 0.8333, 0.433], ["Ga", 0.5, 0.0, 0.433], ["Ga", 0.6667, 0.3333, 0.433], ["Ga", 0.8333, 0.6667, 0.433], ["Ga", 0.8333, 0.1667, 0.433], ["N", 0.1667, 0.6667, 0.4209], ["N", 0.3333, 1.0, 0.4209], ["N", 0.1667, 0.1667, 0.4209], ["N", 0.3333, 0.5, 0.4209], ["N", 0.5, 0.8333, 0.4209], ["N", 0.5, 0.3333, 0.4209], ["N", 0.6667, 0.6667, 0.4209], ["N", 0.8333, 1.0, 0.4209], ["N", 0.6667, 0.1667, 0.4209], ["N", 0.8333, 0.5, 0.4209], ["N", 0.0, 0.8333, 0.4209], ["N", 1.0, 0.3333, 0.4209], ["Ga", 0.1667, 0.6667, 0.3838], ["Ga", 0.3333, 1.0, 0.3838], ["Ga", 0.1667, 0.1667, 0.3838], ["Ga", 0.3333, 0.5, 0.3838], ["Ga", 0.5, 0.8333, 0.3838], ["Ga", 0.5, 0.3333, 0.3838], ["Ga", 0.6667, 0.6667, 0.3838], ["Ga", 0.8333, 1.0, 0.3838], ["Ga", 0.6667, 0.1667, 0.3838], ["Ga", 0.8333, 0.5, 0.3838], ["Ga", 0.0, 0.8333, 0.3838], ["Ga", 1.0, 0.3333, 0.3838], ["N", 0.0, 0.5, 0.3717], ["N", 0.1667, 0.8333, 0.3717], ["N", 0.0, 0.0, 0.3717], ["N", 0.1667, 0.3333, 0.3717], ["N", 0.3333, 0.6667, 0.3717], ["N", 0.3333, 0.1667, 0.3717], ["N", 0.5, 0.5, 0.3717], ["N", 0.6667, 0.8333, 0.3717], ["N", 0.5, 0.0, 0.3717], ["N", 0.6667, 0.3333, 0.3717], ["N", 0.8333, 0.6667, 0.3717], ["N", 0.8333, 0.1667, 0.3717], ["Ga", 0.0, 0.5, 0.3346], ["Ga", 0.1667, 0.8333, 0.3346], ["Ga", 0.0, 0.0, 0.3346], ["Ga", 0.1667, 0.3333, 0.3346], ["Ga", 0.3333, 0.6667, 0.3346], ["Ga", 0.3333, 0.1667, 0.3346], ["Ga", 0.5, 0.5, 0.3346], ["Ga", 0.6667, 0.8333, 0.3346], ["Ga", 0.5, 0.0, 0.3346], ["Ga", 0.6667, 0.3333, 0.3346], ["Ga", 0.8333, 0.6667, 0.3346], ["Ga", 0.8333, 0.1667, 0.3346], ["N", 0.1667, 0.6667, 0.3225], ["N", 0.3333, 1.0, 0.3225], ["N", 0.1667, 0.1667, 0.3225], ["N", 0.3333, 0.5, 0.3225], ["N", 0.5, 0.8333, 0.3225], ["N", 0.5, 0.3333, 0.3225], ["N", 0.6667, 0.6667, 0.3225], ["N", 0.8333, 1.0, 0.3225], ["N", 0.6667, 0.1667, 0.3225], ["N", 0.8333, 0.5, 0.3225], ["N", 0.0, 0.8333, 0.3225], ["N", 1.0, 0.3333, 0.3225], ["H", 0.3333, 1.0, 0.3032], ["H", 0.1667, 0.1667, 0.3032], ["H", 0.3333, 0.5, 0.3032], ["H", 0.5, 0.8333, 0.3032], ["H", 0.6667, 0.6667, 0.3032], ["H", 0.6667, 0.1667, 0.3032], ["H", 0.8333, 0.5, 0.3032], ["H", 0.0, 0.8333, 0.3032], ["H", 1.0, 0.3333, 0.3032], ["Ga", 0.0089, 0.5075, 0.9963], ["Ga", 0.1669, 0.8385, 0.9981], ["Ga", 0.9982, 0.9901, 0.0103], ["Ga", 0.1649, 0.3301, 0.0004], ["Ga", 0.3443, 0.6622, 0.0012], ["Ga", 0.3372, 0.1672, 0.0088], ["Ga", 0.5012, 0.4961, 0.9978], ["Ga", 0.6715, 0.841, 0.9988], ["Ga", 0.4977, 0.9935, 0.9983], ["Ga", 0.6659, 0.3195, 0.9976], ["Ga", 0.8256, 0.6566, 0.9971], ["Ga", 0.8425, 0.1737, 0.9999], ["N", 0.1766, 0.6742, 0.0107], ["N", 0.3348, 0.9989, 0.0128], ["N", 0.1659, 0.1621, 0.0133], ["N", 0.3348, 0.4904, 0.0128], ["N", 0.5046, 0.8339, 0.0126], ["N", 0.5058, 0.334, 0.0122], ["N", 0.6643, 0.6666, 0.0105], ["N", 0.8384, 0.0041, 0.0134], ["N", 0.6674, 0.1573, 0.0119], ["N", 0.8325, 0.4933, 0.0099], ["N", 0.9943, 0.8208, 0.0127], ["N", 0.0064, 0.3415, 0.0123], ["Ga", 0.1676, 0.6665, 0.048], ["Ga", 0.3339, 0.9965, 0.05], ["Ga", 0.167, 0.169, 0.0514], ["Ga", 0.3343, 0.4993, 0.0493], ["Ga", 0.5007, 0.8337, 0.0491], ["Ga", 0.5048, 0.3375, 0.0497], ["Ga", 0.6666, 0.6671, 0.048], ["Ga", 0.83, 0.0006, 0.0504], ["Ga", 0.6663, 0.1654, 0.0486], ["Ga", 0.8339, 0.4986, 0.0475], ["Ga", 0.9991, 0.8272, 0.0501], ["Ga", 0.0005, 0.3355, 0.0489], ["N", 0.0, 0.5, 0.0613], ["N", 0.1667, 0.8333, 0.0613], ["N", 0.0, 0.0, 0.0613], ["N", 0.1667, 0.3333, 0.0613], ["N", 0.3333, 0.6667, 0.0613], ["N", 0.3333, 0.1667, 0.0613], ["N", 0.5, 0.5, 0.0613], ["N", 0.6667, 0.8333, 0.0613], ["N", 0.5, 0.0, 0.0613], ["N", 0.6667, 0.3333, 0.0613], ["N", 0.8333, 0.6667, 0.0613], ["N", 0.8333, 0.1667, 0.0613], ["Ga", 0.0, 0.5, 0.0984], ["Ga", 0.1667, 0.8333, 0.0984], ["Ga", 0.0, 0.0, 0.0984], ["Ga", 0.1667, 0.3333, 0.0984], ["Ga", 0.3333, 0.6667, 0.0984], ["Ga", 0.3333, 0.1667, 0.0984], ["Ga", 0.5, 0.5, 0.0984], ["Ga", 0.6667, 0.8333, 0.0984], ["Ga", 0.5, 0.0, 0.0984], ["Ga", 0.6667, 0.3333, 0.0984], ["Ga", 0.8333, 0.6667, 0.0984], ["Ga", 0.8333, 0.1667, 0.0984], ["N", 0.1667, 0.6667, 0.1105], ["N", 0.3333, 1.0, 0.1105], ["N", 0.1667, 0.1667, 0.1105], ["N", 0.3333, 0.5, 0.1105], ["N", 0.5, 0.8333, 0.1105], ["N", 0.5, 0.3333, 0.1105], ["N", 0.6667, 0.6667, 0.1105], ["N", 0.8333, 1.0, 0.1105], ["N", 0.6667, 0.1667, 0.1105], ["N", 0.8333, 0.5, 0.1105], ["N", 0.0, 0.8333, 0.1105], ["N", 1.0, 0.3333, 0.1105], ["Ga", 0.1667, 0.6667, 0.1476], ["Ga", 0.3333, 1.0, 0.1476], ["Ga", 0.1667, 0.1667, 0.1476], ["Ga", 0.3333, 0.5, 0.1476], ["Ga", 0.5, 0.8333, 0.1476], ["Ga", 0.5, 0.3333, 0.1476], ["Ga", 0.6667, 0.6667, 0.1476], ["Ga", 0.8333, 1.0, 0.1476], ["Ga", 0.6667, 0.1667, 0.1476], ["Ga", 0.8333, 0.5, 0.1476], ["Ga", 0.0, 0.8333, 0.1476], ["Ga", 1.0, 0.3333, 0.1476], ["N", 0.0, 0.5, 0.1597], ["N", 0.1667, 0.8333, 0.1597], ["N", 0.0, 0.0, 0.1597], ["N", 0.1667, 0.3333, 0.1597], ["N", 0.3333, 0.6667, 0.1597], ["N", 0.3333, 0.1667, 0.1597], ["N", 0.5, 0.5, 0.1597], ["N", 0.6667, 0.8333, 0.1597], ["N", 0.5, 0.0, 0.1597], ["N", 0.6667, 0.3333, 0.1597], ["N", 0.8333, 0.6667, 0.1597], ["N", 0.8333, 0.1667, 0.1597], ["Ga", 0.0, 0.5, 0.1968], ["Ga", 0.1667, 0.8333, 0.1968], ["Ga", 0.0, 0.0, 0.1968], ["Ga", 0.1667, 0.3333, 0.1968], ["Ga", 0.3333, 0.6667, 0.1968], ["Ga", 0.3333, 0.1667, 0.1968], ["Ga", 0.5, 0.5, 0.1968], ["Ga", 0.6667, 0.8333, 0.1968], ["Ga", 0.5, 0.0, 0.1968], ["Ga", 0.6667, 0.3333, 0.1968], ["Ga", 0.8333, 0.6667, 0.1968], ["Ga", 0.8333, 0.1667, 0.1968], ["N", 0.1667, 0.6667, 0.2089], ["N", 0.3333, 1.0, 0.2089], ["N", 0.1667, 0.1667, 0.2089], ["N", 0.3333, 0.5, 0.2089], ["N", 0.5, 0.8333, 0.2089], ["N", 0.5, 0.3333, 0.2089], ["N", 0.6667, 0.6667, 0.2089], ["N", 0.8333, 1.0, 0.2089], ["N", 0.6667, 0.1667, 0.2089], ["N", 0.8333, 0.5, 0.2089], ["N", 0.0, 0.8333, 0.2089], ["N", 1.0, 0.3333, 0.2089], ["H", 0.3333, 1.0, 0.2282], ["H", 0.1667, 0.1667, 0.2282], ["H", 0.3333, 0.5, 0.2282], ["H", 0.5, 0.8333, 0.2282], ["H", 0.6667, 0.6667, 0.2282], ["H", 0.6667, 0.1667, 0.2282], ["H", 0.8333, 0.5, 0.2282], ["H", 0.0, 0.8333, 0.2282], ["H", 1.0, 0.3333, 0.2282], ["O", 0.2193, 0.2929, 0.7988], ["O", 0.7125, 0.8976, 0.9658], ["O", 0.4518, 0.0677, 0.6191], ["O", 0.2065, 0.9286, 0.5657], ["Sr", 0.0866, 0.5791, 0.8811], ["O", 0.8534, 0.4245, 0.7317], ["Sr", 0.332, 0.5047, 0.8259], ["Sr", 0.3338, 0.8463, 0.5927], ["O", 0.5637, 0.9664, 0.7977], ["O", 0.447, 0.0715, 0.8512], ["O", 0.2037, 0.783, 0.9082], ["O", 0.8755, 0.2703, 0.5657], ["O", 0.9273, 0.1267, 0.9119], ["O", 0.3625, 0.0863, 0.73], ["Sr", 0.6642, 0.511, 0.5926], ["O", 0.5479, 0.2745, 0.7841], ["Sr", 0.9247, 0.0067, 0.6512], ["Sr", 0.5033, 0.2592, 0.6488], ["O", 0.9988, 0.8636, 0.6749], ["O", 0.2432, 0.6331, 0.5648], ["O", 0.4951, 0.2576, 0.9092], ["O", 0.7697, 0.7402, 0.621], ["O", 0.9385, 0.2764, 0.7823], ["Sr", 0.6795, 0.5091, 0.8031], ["Sr", 0.9797, 0.0509, 0.9514], ["O", 0.8057, 0.855, 0.7413], ["O", 0.2792, 0.4845, 0.9209], ["Sr", 0.7427, 0.6256, 0.7312], ["Ga", 0.0422, 0.1861, 0.7841], ["Sr", 0.0434, 0.5736, 0.7576], ["O", 0.6268, 0.0952, 0.7325], ["O", 0.1565, 0.3922, 0.6228], ["O", 0.5847, 0.2441, 0.6899], ["Sr", 0.0214, 0.0002, 0.7128], ["O", 0.2098, 0.3003, 0.5655], ["O", 0.8792, 0.1952, 0.9663], ["Sr", 0.0096, 0.8537, 0.5943], ["O", 0.8635, 0.8399, 0.9174], ["O", 0.9255, 0.9721, 0.5672], ["Sr", 0.898, 0.6433, 0.6435], ["Sr", 0.3778, 0.188, 0.8211], ["O", 0.031, 0.9953, 0.8659], ["O", 0.1123, 0.4357, 0.8496], ["O", 0.232, 0.9719, 0.7969], ["O", 0.3942, 0.6428, 0.9683], ["O", 0.3218, 0.3135, 0.8522], ["Sr", 0.8328, 0.3883, 0.6866], ["Sr", 0.6753, 0.8505, 0.5914], ["O", 0.4477, 0.7781, 0.742], ["O", 0.2287, 0.6309, 0.7951], ["O", 0.8024, 0.6488, 0.963], ["O", 0.794, 0.5875, 0.6885], ["Sr", 0.0701, 0.2047, 0.8425], ["O", 0.1602, 0.889, 0.9655], ["Ga", 0.3284, 0.4674, 0.9529], ["Sr", 0.359, 0.106, 0.9451], ["Sr", 0.33, 0.2359, 0.7614], ["Sr", 0.647, 0.9059, 0.7145], ["O", 0.1579, 0.0695, 0.9166], ["O", 0.1723, 0.4764, 0.7307], ["Sr", 0.545, 0.9499, 0.6458], ["Sr", 0.2757, 0.7408, 0.9467], ["Sr", 0.6151, 0.3071, 0.739], ["O", 0.5879, 0.3002, 0.5666], ["O", 0.0447, 0.5472, 0.9627], ["Sr", 0.2792, 0.7097, 0.7072], ["Sr", 0.2136, 0.606, 0.6455], ["Sr", 0.01, 0.3636, 0.9328], ["O", 0.4501, 0.7329, 0.6199], ["O", 0.6227, 0.2576, 0.9651], ["O", 0.4907, 0.4533, 0.7385], ["O", 0.179, 0.3066, 0.9661], ["O", 0.8718, 0.4454, 0.9079], ["O", 0.741, 0.4066, 0.6265], ["O", 0.0994, 0.6952, 0.615], ["O", 0.9483, 0.0169, 0.8025], ["O", 0.456, 0.9299, 0.6876], ["Sr", 0.3315, 0.4285, 0.704], ["O", 0.3225, 0.3185, 0.6645], ["Sr", 0.3445, 0.8573, 0.8218], ["Sr", 0.3386, 0.5173, 0.589], ["O", 0.1238, 0.7481, 0.8483], ["Sr", 0.6764, 0.0777, 0.944], ["Ga", 0.2468, 0.2955, 0.6332], ["O", 0.4032, 0.6355, 0.6785], ["Sr", 0.3392, 0.1716, 0.5875], ["O", 0.5493, 0.6274, 0.8006], ["Ga", 0.9876, 0.718, 0.6942], ["Sr", 0.4229, 0.9549, 0.7627], ["Sr", 0.9966, 0.7355, 0.9333], ["Sr", 0.3633, 0.5711, 0.765], ["Sr", 0.6766, 0.1871, 0.5963], ["O", 0.5475, 0.6019, 0.5646], ["O", 0.4261, 0.3853, 0.6154], ["Sr", 0.5352, 0.6032, 0.6469], ["O", 0.4889, 0.4609, 0.9623], ["Sr", 0.31, 0.3059, 0.8963], ["Sr", 0.9989, 0.1861, 0.5927], ["O", 0.1375, 0.1142, 0.6197], ["Sr", 0.6924, 0.8615, 0.7843], ["Sr", 0.6496, 0.7091, 0.9411], ["Sr", 0.0148, 0.5282, 0.8202], ["Ga", 0.9804, 0.0008, 0.8989], ["Sr", 0.0093, 0.8528, 0.8273], ["O", 0.8802, 0.6433, 0.5667], ["Sr", 0.0013, 0.5246, 0.5837], ["Sr", 0.2444, 0.9618, 0.8795], ["O", 0.0369, 0.7632, 0.728], ["O", 0.77, 0.0481, 0.6212], ["Sr", 0.9353, 0.2508, 0.7343], ["O", 0.5513, 0.9733, 0.5668], ["O", 0.4572, 0.9606, 0.9644], ["O", 0.9141, 0.6666, 0.7896], ["O", 0.7549, 0.3895, 0.8332], ["Sr", 0.6882, 0.4275, 0.9352], ["Ga", 0.4885, 0.0774, 0.7071], ["Sr", 0.7089, 0.205, 0.8021], ["Sr", 0.6453, 0.272, 0.872], ["O", 0.0623, 0.6193, 0.6779], ["O", 0.8879, 0.0889, 0.6933], ["O", 0.082, 0.1421, 0.7517], ["Sr", 0.0292, 0.8905, 0.7676]]}, "structure_after_r2scan": {"lattice_angstrom": [[9.567, 5.524, 0.0], [-9.567, 5.524, 0.0], [0.0, 0.0, 52.801]], "sites_fractional": [["Ga", 0.0007, 0.5004, 0.5251], ["Ga", 0.1737, 0.8536, 0.5338], ["Ga", 0.9885, 0.998, 0.534], ["Ga", 0.1786, 0.3336, 0.533], ["Ga", 0.3211, 0.6656, 0.5332], ["Ga", 0.3348, 0.1685, 0.5249], ["Ga", 0.5074, 0.52, 0.533], ["Ga", 0.6666, 0.8345, 0.5263], ["Ga", 0.5136, 0.0009, 0.5341], ["Ga", 0.6538, 0.3291, 0.5339], ["Ga", 0.8451, 0.6685, 0.5335], ["Ga", 0.8389, 0.1864, 0.5335], ["N", 0.1621, 0.6779, 0.5191], ["N", 0.3475, 0.006, 0.5191], ["N", 0.1612, 0.1598, 0.5192], ["N", 0.3352, 0.5064, 0.5198], ["N", 0.4944, 0.8273, 0.5194], ["N", 0.4973, 0.3449, 0.5191], ["N", 0.6809, 0.674, 0.5187], ["N", 0.8296, 0.0107, 0.5197], ["N", 0.668, 0.1723, 0.5199], ["N", 0.8274, 0.4936, 0.5197], ["N", 0.0024, 0.84, 0.5201], ["N", 0.0133, 0.3386, 0.5186], ["Ga", 0.1679, 0.6701, 0.4821], ["Ga", 0.3354, 0.9986, 0.4821], ["Ga", 0.1638, 0.1655, 0.4821], ["Ga", 0.3335, 0.5009, 0.4831], ["Ga", 0.4977, 0.8325, 0.4823], ["Ga", 0.5017, 0.3369, 0.4821], ["Ga", 0.6688, 0.6664, 0.482], ["Ga", 0.8344, 0.003, 0.4825], ["Ga", 0.6666, 0.1672, 0.4832], ["Ga", 0.8304, 0.499, 0.4824], ["Ga", 0.0004, 0.8342, 0.4834], ["Ga", 0.0018, 0.3321, 0.4819], ["N", 0.0, 0.5, 0.4701], ["N", 0.1667, 0.8333, 0.4701], ["N", 0.0, 0.0, 0.4701], ["N", 0.1667, 0.3333, 0.4701], ["N", 0.3333, 0.6667, 0.4701], ["N", 0.3333, 0.1667, 0.4701], ["N", 0.5, 0.5, 0.4701], ["N", 0.6667, 0.8333, 0.4701], ["N", 0.5, 0.0, 0.4701], ["N", 0.6667, 0.3333, 0.4701], ["N", 0.8333, 0.6667, 0.4701], ["N", 0.8333, 0.1667, 0.4701], ["Ga", 0.0, 0.5, 0.433], ["Ga", 0.1667, 0.8333, 0.433], ["Ga", 0.0, 0.0, 0.433], ["Ga", 0.1667, 0.3333, 0.433], ["Ga", 0.3333, 0.6667, 0.433], ["Ga", 0.3333, 0.1667, 0.433], ["Ga", 0.5, 0.5, 0.433], ["Ga", 0.6667, 0.8333, 0.433], ["Ga", 0.5, 0.0, 0.433], ["Ga", 0.6667, 0.3333, 0.433], ["Ga", 0.8333, 0.6667, 0.433], ["Ga", 0.8333, 0.1667, 0.433], ["N", 0.1667, 0.6667, 0.4209], ["N", 0.3333, 1.0, 0.4209], ["N", 0.1667, 0.1667, 0.4209], ["N", 0.3333, 0.5, 0.4209], ["N", 0.5, 0.8333, 0.4209], ["N", 0.5, 0.3333, 0.4209], ["N", 0.6667, 0.6667, 0.4209], ["N", 0.8333, 1.0, 0.4209], ["N", 0.6667, 0.1667, 0.4209], ["N", 0.8333, 0.5, 0.4209], ["N", 0.0, 0.8333, 0.4209], ["N", 1.0, 0.3333, 0.4209], ["Ga", 0.1667, 0.6667, 0.3838], ["Ga", 0.3333, 1.0, 0.3838], ["Ga", 0.1667, 0.1667, 0.3838], ["Ga", 0.3333, 0.5, 0.3838], ["Ga", 0.5, 0.8333, 0.3838], ["Ga", 0.5, 0.3333, 0.3838], ["Ga", 0.6667, 0.6667, 0.3838], ["Ga", 0.8333, 1.0, 0.3838], ["Ga", 0.6667, 0.1667, 0.3838], ["Ga", 0.8333, 0.5, 0.3838], ["Ga", 0.0, 0.8333, 0.3838], ["Ga", 1.0, 0.3333, 0.3838], ["N", 0.0, 0.5, 0.3717], ["N", 0.1667, 0.8333, 0.3717], ["N", 0.0, 0.0, 0.3717], ["N", 0.1667, 0.3333, 0.3717], ["N", 0.3333, 0.6667, 0.3717], ["N", 0.3333, 0.1667, 0.3717], ["N", 0.5, 0.5, 0.3717], ["N", 0.6667, 0.8333, 0.3717], ["N", 0.5, 0.0, 0.3717], ["N", 0.6667, 0.3333, 0.3717], ["N", 0.8333, 0.6667, 0.3717], ["N", 0.8333, 0.1667, 0.3717], ["Ga", 0.0, 0.5, 0.3346], ["Ga", 0.1667, 0.8333, 0.3346], ["Ga", 0.0, 0.0, 0.3346], ["Ga", 0.1667, 0.3333, 0.3346], ["Ga", 0.3333, 0.6667, 0.3346], ["Ga", 0.3333, 0.1667, 0.3346], ["Ga", 0.5, 0.5, 0.3346], ["Ga", 0.6667, 0.8333, 0.3346], ["Ga", 0.5, 0.0, 0.3346], ["Ga", 0.6667, 0.3333, 0.3346], ["Ga", 0.8333, 0.6667, 0.3346], ["Ga", 0.8333, 0.1667, 0.3346], ["N", 0.1667, 0.6667, 0.3225], ["N", 0.3333, 1.0, 0.3225], ["N", 0.1667, 0.1667, 0.3225], ["N", 0.3333, 0.5, 0.3225], ["N", 0.5, 0.8333, 0.3225], ["N", 0.5, 0.3333, 0.3225], ["N", 0.6667, 0.6667, 0.3225], ["N", 0.8333, 1.0, 0.3225], ["N", 0.6667, 0.1667, 0.3225], ["N", 0.8333, 0.5, 0.3225], ["N", 0.0, 0.8333, 0.3225], ["N", 1.0, 0.3333, 0.3225], ["H", 0.3333, 1.0, 0.3032], ["H", 0.1667, 0.1667, 0.3032], ["H", 0.3333, 0.5, 0.3032], ["H", 0.5, 0.8333, 0.3032], ["H", 0.6667, 0.6667, 0.3032], ["H", 0.6667, 0.1667, 0.3032], ["H", 0.8333, 0.5, 0.3032], ["H", 0.0, 0.8333, 0.3032], ["H", 1.0, 0.3333, 0.3032], ["Ga", 0.0076, 0.5078, 0.996], ["Ga", 0.167, 0.8372, 0.9986], ["Ga", 0.9989, 0.9917, 0.0093], ["Ga", 0.1647, 0.3302, 0.0002], ["Ga", 0.3422, 0.6632, 0.0008], ["Ga", 0.3382, 0.1686, 0.009], ["Ga", 0.5011, 0.498, 0.9986], ["Ga", 0.6712, 0.8436, 0.9985], ["Ga", 0.4974, 0.9944, 0.997], ["Ga", 0.6647, 0.3229, 0.9983], ["Ga", 0.8243, 0.6586, 0.9968], ["Ga", 0.8411, 0.175, 0.9984], ["N", 0.1751, 0.6731, 0.011], ["N", 0.3359, 0.0001, 0.0127], ["N", 0.1664, 0.1633, 0.0134], ["N", 0.3335, 0.4919, 0.0128], ["N", 0.5032, 0.8351, 0.0121], ["N", 0.5054, 0.3361, 0.0129], ["N", 0.6644, 0.6692, 0.0108], ["N", 0.8397, 0.0071, 0.0129], ["N", 0.667, 0.1586, 0.0114], ["N", 0.8326, 0.4958, 0.01], ["N", 0.9941, 0.8223, 0.0126], ["N", 0.0051, 0.3407, 0.0117], ["Ga", 0.1673, 0.6662, 0.048], ["Ga", 0.3343, 0.9966, 0.0497], ["Ga", 0.1667, 0.1688, 0.0512], ["Ga", 0.334, 0.4995, 0.0492], ["Ga", 0.5005, 0.834, 0.0486], ["Ga", 0.5047, 0.3378, 0.0499], ["Ga", 0.6667, 0.6676, 0.0479], ["Ga", 0.8304, 0.0011, 0.0499], ["Ga", 0.6662, 0.165, 0.0481], ["Ga", 0.834, 0.4992, 0.0474], ["Ga", 0.9988, 0.8276, 0.0498], ["Ga", 0.0, 0.3353, 0.0484], ["N", 0.0, 0.5, 0.0613], ["N", 0.1667, 0.8333, 0.0613], ["N", 0.0, 0.0, 0.0613], ["N", 0.1667, 0.3333, 0.0613], ["N", 0.3333, 0.6667, 0.0613], ["N", 0.3333, 0.1667, 0.0613], ["N", 0.5, 0.5, 0.0613], ["N", 0.6667, 0.8333, 0.0613], ["N", 0.5, 0.0, 0.0613], ["N", 0.6667, 0.3333, 0.0613], ["N", 0.8333, 0.6667, 0.0613], ["N", 0.8333, 0.1667, 0.0613], ["Ga", 0.0, 0.5, 0.0984], ["Ga", 0.1667, 0.8333, 0.0984], ["Ga", 0.0, 0.0, 0.0984], ["Ga", 0.1667, 0.3333, 0.0984], ["Ga", 0.3333, 0.6667, 0.0984], ["Ga", 0.3333, 0.1667, 0.0984], ["Ga", 0.5, 0.5, 0.0984], ["Ga", 0.6667, 0.8333, 0.0984], ["Ga", 0.5, 0.0, 0.0984], ["Ga", 0.6667, 0.3333, 0.0984], ["Ga", 0.8333, 0.6667, 0.0984], ["Ga", 0.8333, 0.1667, 0.0984], ["N", 0.1667, 0.6667, 0.1105], ["N", 0.3333, 1.0, 0.1105], ["N", 0.1667, 0.1667, 0.1105], ["N", 0.3333, 0.5, 0.1105], ["N", 0.5, 0.8333, 0.1105], ["N", 0.5, 0.3333, 0.1105], ["N", 0.6667, 0.6667, 0.1105], ["N", 0.8333, 1.0, 0.1105], ["N", 0.6667, 0.1667, 0.1105], ["N", 0.8333, 0.5, 0.1105], ["N", 0.0, 0.8333, 0.1105], ["N", 1.0, 0.3333, 0.1105], ["Ga", 0.1667, 0.6667, 0.1476], ["Ga", 0.3333, 1.0, 0.1476], ["Ga", 0.1667, 0.1667, 0.1476], ["Ga", 0.3333, 0.5, 0.1476], ["Ga", 0.5, 0.8333, 0.1476], ["Ga", 0.5, 0.3333, 0.1476], ["Ga", 0.6667, 0.6667, 0.1476], ["Ga", 0.8333, 1.0, 0.1476], ["Ga", 0.6667, 0.1667, 0.1476], ["Ga", 0.8333, 0.5, 0.1476], ["Ga", 0.0, 0.8333, 0.1476], ["Ga", 1.0, 0.3333, 0.1476], ["N", 0.0, 0.5, 0.1597], ["N", 0.1667, 0.8333, 0.1597], ["N", 0.0, 0.0, 0.1597], ["N", 0.1667, 0.3333, 0.1597], ["N", 0.3333, 0.6667, 0.1597], ["N", 0.3333, 0.1667, 0.1597], ["N", 0.5, 0.5, 0.1597], ["N", 0.6667, 0.8333, 0.1597], ["N", 0.5, 0.0, 0.1597], ["N", 0.6667, 0.3333, 0.1597], ["N", 0.8333, 0.6667, 0.1597], ["N", 0.8333, 0.1667, 0.1597], ["Ga", 0.0, 0.5, 0.1968], ["Ga", 0.1667, 0.8333, 0.1968], ["Ga", 0.0, 0.0, 0.1968], ["Ga", 0.1667, 0.3333, 0.1968], ["Ga", 0.3333, 0.6667, 0.1968], ["Ga", 0.3333, 0.1667, 0.1968], ["Ga", 0.5, 0.5, 0.1968], ["Ga", 0.6667, 0.8333, 0.1968], ["Ga", 0.5, 0.0, 0.1968], ["Ga", 0.6667, 0.3333, 0.1968], ["Ga", 0.8333, 0.6667, 0.1968], ["Ga", 0.8333, 0.1667, 0.1968], ["N", 0.1667, 0.6667, 0.2089], ["N", 0.3333, 1.0, 0.2089], ["N", 0.1667, 0.1667, 0.2089], ["N", 0.3333, 0.5, 0.2089], ["N", 0.5, 0.8333, 0.2089], ["N", 0.5, 0.3333, 0.2089], ["N", 0.6667, 0.6667, 0.2089], ["N", 0.8333, 1.0, 0.2089], ["N", 0.6667, 0.1667, 0.2089], ["N", 0.8333, 0.5, 0.2089], ["N", 0.0, 0.8333, 0.2089], ["N", 1.0, 0.3333, 0.2089], ["H", 0.3333, 1.0, 0.2282], ["H", 0.1667, 0.1667, 0.2282], ["H", 0.3333, 0.5, 0.2282], ["H", 0.5, 0.8333, 0.2282], ["H", 0.6667, 0.6667, 0.2282], ["H", 0.6667, 0.1667, 0.2282], ["H", 0.8333, 0.5, 0.2282], ["H", 0.0, 0.8333, 0.2282], ["H", 1.0, 0.3333, 0.2282], ["O", 0.1826, 0.2566, 0.8007], ["O", 0.7106, 0.9013, 0.9657], ["O", 0.4586, 0.0827, 0.6193], ["O", 0.2118, 0.9379, 0.5655], ["Sr", 0.0052, 0.527, 0.8764], ["O", 0.8242, 0.4086, 0.7325], ["Sr", 0.3, 0.4733, 0.8273], ["Sr", 0.341, 0.8567, 0.594], ["O", 0.5272, 0.932, 0.7975], ["O", 0.4252, 0.0436, 0.8515], ["O", 0.142, 0.7116, 0.9069], ["O", 0.8773, 0.275, 0.5646], ["O", 0.9915, 0.153, 0.9075], ["O", 0.3688, 0.0822, 0.7285], ["Sr", 0.6684, 0.5167, 0.5924], ["O", 0.5153, 0.2388, 0.7888], ["Sr", 0.9316, 0.0098, 0.6512], ["Sr", 0.4517, 0.2293, 0.652], ["O", 0.9914, 0.8568, 0.6753], ["O", 0.2552, 0.6452, 0.5656], ["O", 0.4729, 0.2556, 0.9122], ["O", 0.7739, 0.7428, 0.6209], ["O", 0.8973, 0.241, 0.786], ["Sr", 0.6476, 0.4794, 0.8059], ["Sr", 0.9617, 0.05, 0.9496], ["O", 0.7754, 0.8216, 0.7411], ["O", 0.2893, 0.4844, 0.921], ["Sr", 0.715, 0.5907, 0.7302], ["Ga", 0.0049, 0.1529, 0.7861], ["Sr", 0.0226, 0.565, 0.7561], ["O", 0.619, 0.076, 0.7322], ["O", 0.1558, 0.4039, 0.6229], ["O", 0.5897, 0.1986, 0.682], ["Sr", 0.985, 0.977, 0.7134], ["O", 0.2155, 0.3093, 0.5658], ["O", 0.8735, 0.1999, 0.9645], ["Sr", 0.0117, 0.8586, 0.5939], ["O", 0.8419, 0.8442, 0.9166], ["O", 0.9277, 0.9779, 0.5668], ["Sr", 0.9045, 0.6446, 0.6428], ["Sr", 0.333, 0.1489, 0.8226], ["O", 0.0227, 0.9637, 0.865], ["O", 0.0737, 0.4019, 0.8487], ["O", 0.198, 0.9399, 0.7954], ["O", 0.3823, 0.6412, 0.9677], ["O", 0.2962, 0.2899, 0.8537], ["Sr", 0.829, 0.3811, 0.688], ["Sr", 0.6762, 0.8569, 0.5927], ["O", 0.425, 0.7505, 0.7434], ["O", 0.1961, 0.5997, 0.7936], ["O", 0.7981, 0.6539, 0.9628], ["O", 0.7819, 0.5747, 0.6871], ["Sr", 0.0399, 0.1741, 0.8444], ["O", 0.1617, 0.8854, 0.9662], ["Ga", 0.3267, 0.4649, 0.9532], ["Sr", 0.3474, 0.1118, 0.9473], ["Sr", 0.2957, 0.198, 0.7622], ["Sr", 0.621, 0.8717, 0.7142], ["O", 0.144, 0.0148, 0.9172], ["O", 0.1393, 0.4504, 0.7308], ["Sr", 0.5739, 0.9925, 0.6493], ["Sr", 0.2669, 0.7369, 0.9444], ["Sr", 0.5941, 0.2761, 0.7455], ["O", 0.5838, 0.3021, 0.5662], ["O", 0.0427, 0.5463, 0.9626], ["Sr", 0.263, 0.6858, 0.7078], ["Sr", 0.2245, 0.6238, 0.6466], ["Sr", 0.0157, 0.3729, 0.931], ["O", 0.4594, 0.7468, 0.6221], ["O", 0.613, 0.2653, 0.966], ["O", 0.4626, 0.4155, 0.7398], ["O", 0.1771, 0.3009, 0.966], ["O", 0.8096, 0.3604, 0.9092], ["O", 0.7982, 0.4332, 0.6166], ["O", 0.1122, 0.7138, 0.6158], ["O", 0.9106, 0.9805, 0.8033], ["O", 0.4392, 0.9018, 0.6881], ["Sr", 0.3013, 0.3997, 0.705], ["O", 0.2683, 0.2738, 0.6666], ["Sr", 0.3032, 0.8154, 0.8192], ["Sr", 0.3424, 0.5258, 0.5901], ["O", 0.094, 0.7167, 0.8467], ["Sr", 0.6708, 0.1149, 0.9411], ["Ga", 0.2361, 0.301, 0.634], ["O", 0.3915, 0.6085, 0.6805], ["Sr", 0.3402, 0.18, 0.5881], ["O", 0.5132, 0.5943, 0.8014], ["Ga", 0.9752, 0.7091, 0.6942], ["Sr", 0.4007, 0.931, 0.7618], ["Sr", 0.9953, 0.7573, 0.934], ["Sr", 0.3317, 0.5378, 0.7654], ["Sr", 0.6814, 0.196, 0.5956], ["O", 0.5471, 0.603, 0.5645], ["O", 0.4265, 0.3947, 0.62], ["Sr", 0.5467, 0.6217, 0.6483], ["O", 0.4879, 0.4648, 0.9636], ["Sr", 0.273, 0.2802, 0.8975], ["Sr", 0.9987, 0.1915, 0.5923], ["O", 0.1403, 0.1223, 0.6183], ["Sr", 0.654, 0.8264, 0.7838], ["Sr", 0.6337, 0.7099, 0.941], ["Sr", 0.9784, 0.477, 0.8159], ["Ga", 0.9838, 0.9859, 0.8977], ["Sr", 0.9762, 0.8153, 0.8261], ["O", 0.8823, 0.6486, 0.5666], ["Sr", 0.9963, 0.5228, 0.5878], ["Sr", 0.2161, 0.9082, 0.8783], ["O", 0.0152, 0.7484, 0.7282], ["O", 0.7794, 0.0551, 0.6205], ["Sr", 0.8969, 0.2235, 0.7371], ["O", 0.5555, 0.9775, 0.5666], ["O", 0.4574, 0.9671, 0.9629], ["O", 0.8786, 0.6309, 0.7892], ["O", 0.737, 0.3764, 0.8376], ["Sr", 0.6753, 0.4302, 0.935], ["Ga", 0.4896, 0.0613, 0.7062], ["Sr", 0.6631, 0.1601, 0.8106], ["Sr", 0.6022, 0.2529, 0.8743], ["O", 0.0542, 0.6131, 0.6784], ["O", 0.8486, 0.0535, 0.692], ["O", 0.0473, 0.1161, 0.7531], ["Sr", 0.9855, 0.8588, 0.7679]]}, "definitions": "The barrier for holes is the channel's valence edge less the insulator's, and that for electrons is the insulator's conduction edge less the channel's. By our own rule, the glass's valence edge passes over one filled level for every 20 anions, which in oxides usually puts it 0.2 to 0.7 eV under the highest, and with nitrogen can put it further. Its conduction edge passes over up to as many empty levels that are spread over fewer than ten atoms.", "run_times": ["r²SCAN and HSE06 on the channel's crystal (4 atoms): 11 s on 16 vCPUs (Intel Xeon).", "melt, quench and vibrations of the glass with PET-MAD, 6 runs (113 atoms): 2,013 to 2,637 s each on 4 vCPUs (AMD EPYC).", "r²SCAN relaxation of the glass in the DFT code, 6 runs (113 atoms): 392 to 1,132 s each on 16 vCPUs (Intel Xeon).", "levels of the glass in the DFT code, once with HSE06 and twice with dielectric-dependent PBE0, 6 runs (113 atoms): 566 to 2,384 s each on 16 vCPUs (Intel Xeon).", "melt and quench of the insulator on the channel with PET-MAD, 10 runs (290 atoms): 1,496 to 3,274 s each on 16 vCPUs (AMD EPYC).", "r²SCAN relaxation of the stack in the DFT code, 10 runs (380 atoms): 614 to 1,552 s each on 16 vCPUs (Intel Xeon)."]}